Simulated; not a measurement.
{"formula": "Sn2VF6", "space_group": "P-3m1", "property": "effective masses", "method": {"name": "r²SCAN+U without spin–orbit coupling or phonons, as the bare bands' conductivity masses, averaged over each edge's carriers at 300 K", "program": "The DFT code and BoltzTraP2 26.3.1"}, "notes": ["A carrier's mass is the harmonic mean over directions.", "The distance to the next band is the least at one k-point, among the states within 0.1 eV of the edge.", "Spin–orbit coupling on its heavy atoms can change the masses markedly.", "The moments are held in their order, which a real crystal may have lost at 300 K. Another order, even of nearly the same energy, can halve or double a heavy mass.", "Values are capped at 50 mₑ. A heavier mass is only rough, and the interpolation's noise can make it far too light.", "These masses can depend strongly on the U, and with the same U two codes differed by a quarter in one of our tests. Real carriers in such a crystal may hop as small polarons, which are left out.", "The remaining notes are on the crystal's structure and ground state.", "In our tests on five chlorides and bromides, the gap in r²SCAN with a U was up to 1.5 eV too narrow. We have tested no fluoride, whose gap may be several eV too narrow.", "r²SCAN+U can choose the wrong magnetic order, or give one to a crystal that really has none."], "caution": "Some of these results are doubtful; see the notes after them.", "structure": {"cell": {"a": 5.994, "c": 4.508}, "sites": [["Sn", "2d", "1/3", "2/3", 0.473], ["V", "1a", 0, 0, 0], ["F", "6i", 0.1735, 0.8265, 0.7575]], "relaxed_in": "r²SCAN+U (U = 1 eV on V)", "starting_structure": "a calculated one from the Alexandria database"}, "values": {"electron_mass_mₑ": 0.73, "electron_masses_by_direction_mₑ": {"in the ab plane": 0.63, "along c": 1.1}, "electron_density_of_states_mass_mₑ": 1.2, "effective_density_of_conduction_states_at_300_K_per_cm3": 3.2e+19, "distance_to_the_next_conduction_band_of_its_spin_eV": 0.56, "hole_mass_mₑ": "over 50", "hole_masses_by_direction_mₑ": {"in the ab plane": "over 50", "along c": "over 50"}, "hole_density_of_states_mass_mₑ": "over 50", "distance_to_the_next_valence_band_of_its_spin_eV": 0.0}, "ground_state": {"method": "r²SCAN+U", "program": "dft", "energy_above_hull_meV_per_atom": 103, "magnetic_order": "antiferromagnetic"}, "notes_on_the_results": {"notes": ["Holes: 100 mₑ in the ab plane and 13000 along c, with a harmonic mean of 150. Their density-of-states mass, with all bands and valleys, is 52 mₑ. At the edge's own wavevector, the next band of its spin lies 0.01 eV lower. Among the states within 0.1 eV of the edge, that vertical distance falls to zero.", "The magnetic cell is twice as large as the crystal's primitive cell. That folds the bands, so the next band can be the same one, brought from another wavevector.", "The remaining notes are on the crystal's structure and ground state.", "The crystal's relaxation moved far from the starting structure.", "The crystal's relaxation began in space group P-3 with 9 atoms in the primitive cell, and ended within 0.03 Å of the higher symmetry of space group P-3m1."], "on_the_method": {"known_error": "We have no test on magnets or on bands as narrow as its holes', whose masses depend strongly on the functional and the U, and whose real carriers often hop as small polarons."}}, "run_times": {"this_property": ["r²SCAN+U single point with band energies, 5 runs (18 atoms, 196 k-points, spin-polarised): from 10 s (bands at 38 k-points) to 45 s (bands at 320 k-points) on 16 vCPUs (AMD EPYC), summing to 1.9 min.", "BoltzTraP2, band interpolation and Boltzmann transport (18 atoms, 10 bands, 358 irreducible k-points): 5 s on 4 vCPUs (Intel Xeon).", "Together these used 31 vCPU-minutes."]}}